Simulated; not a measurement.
{"formula": "Nd4Si2O7S3", "space_group": "I4_1/amd", "property": "band gap", "method": {"name": "HSE06, without phonons or spin–orbit coupling", "program": "our DFT code", "known_error": "In our tests on six semiconductors with 4f electrons in the core, HSE06's gap was narrower than the measured one, mostly an edge of absorption, by 0.35 eV on average and by up to 0.6."}, "notes": ["Real 4f levels can lie within the gap, and absorb light below it.", "The remaining notes are on the crystal's structure and ground state.", "Nd is calculated as trivalent, with its 4f electrons held in the core, so their moment and levels are left out. Its PAW file is pslibrary's, regenerated with an added f projector that was set by agreement with VASP."], "values": {"band_gap_eV": 3.61, "gap_type": "direct", "valence_top_at": "Γ", "conduction_bottom_at": "Γ", "least_direct_gap_eV": 3.61}, "structure": {"origin_choice": 2, "cell": {"a": 11.975, "c": 14.17}, "sites": [["Nd", "16g", 0.1714, 0.4214, 0.875], ["Nd", "16h", 0, 0.0126, 0.3423], ["Si", "16h", 0, 0.1257, 0.0973], ["O", "8e", 0, 0.25, 0.1452], ["O", "16h", 0, 0.0232, 0.1741], ["O", "32i", 0.1186, 0.1094, 0.0433], ["S", "4a", 0, 0.75, 0.125], ["S", "4b", 0, 0.25, 0.375], ["S", "16f", 0.3512, 0, 0]], "relaxed_in": "r²SCAN", "starting_structure": "a calculated one from the Materials Project"}, "ground_state": {"method": "r²SCAN", "program": "our DFT code", "energy_above_hull_meV_per_atom": 0, "band_gap_eV": 3.04, "magnetic_order_without_4f_moments": "none"}, "run_times": {"this_property": ["Our DFT code, HSE06 single point with band energies (64 atoms, 2×2×2 k-mesh, bands at 2 k-points): 6.1 min on 32 vCPUs (AMD EPYC)."]}}